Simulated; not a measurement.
{"title": "On LaF₃(0001), one La atom takes 3 C₂H₅ in exchange for the surface's halide", "sort": "ligand exchange", "process": "A model of a step in thermal atomic layer etching. Materials and reagents are varied systematically, so this pair needn't be a known or workable etch.", "surface": "LaF₃(0001). The reacting atom is one of the top La atoms, chosen for its low coordination. It starts with 9 F as neighbours, of which no F is terminal.", "notation": "Each energy is that of its equation's right side less the left, so it's negative where energy is released. What isn't in square brackets is a gas.", "series": [{"series": "On fluorides and fluorinated surfaces, a metal atom takes 3 C₂H₅ in exchange for the surface's halide", "what_changes": "the surface", "here": "LaF₃(0001)"}, {"series": "On LaF₃(0001), one La atom takes 3 of an anionic ligand in exchange for the surface's halide", "what_changes": "the ligand", "here": "C₂H₅"}, {"series": "On LaF₃(0001), one La atom takes one C₂H₅ after another", "what_changes": "their number", "here": 3}, {"series": "On fluorides and fluorinated surfaces, a metal atom takes as many C₂H₅ as its valence", "what_changes": "the surface", "here": "LaF₃(0001)"}], "method": {"slab": "The slab was cut from the crystal, at r²SCAN+rVV10's lattice, as a stoichiometric and nonpolar one whose ending the learned potential PET-MAD chose. Both its sides were relaxed in r²SCAN+rVV10 before its lowest atoms were held. For this record DFT relaxed all but the 24 held atoms of the slab's 108 (La₂₇F₈₁), in a periodic cell of 12.39 by 12.39 Å at 60° (1.33 nm²) that is 30 Å high.", "dft": "Plane-wave PAW DFT in our DFT code, with a cutoff of 570 eV (around which the plane waves fade out), the Γ point alone, Gaussian smearing of 0.02 eV and a dipole correction. Each gas is one molecule in a box, at the same cutoff. Structures were converged on r²SCAN+rVV10's own forces, to 0.03 eV/Å unless a doubt says otherwise, by our optimiser, in which a learned potential only chooses the next point. Each energy is then a single point with a search for lower electronic states, magnetic ones included. The values in HSE06-D3(BJ), rev-vdW-DF2, RPBE and ωB97M-V are such single points on r²SCAN+rVV10's structures, and not those methods' own minima or saddles. RPBE has no dispersion term, so can put a state that dispersion binds, as it does a large adsorbed molecule, far too high.", "search": "Each changed surface was searched with the potential PET-MAD-S 1.6, learned from r²SCAN without spin, with D3(BJ) added, in 432 to 480 relaxations from random starts, short hot dynamics, ligands placed anew and hops of anions. Only forms in which every ligand is whole and bonded to the reacting atom, and no other metal atom has moved by over 1.6 Å, were counted. Those counts include a deeper search, from new starts and with more moves of anions, for the surface with 2 C₂H₅ on its La atom and 2 F fewer, the surface with 3 C₂H₅ on its La atom and 3 F fewer and the surface without its La atom and 3 F. For the surface with 3 C₂H₅ on its La atom and 3 F fewer, DFT also relaxed a form that was found from another start. The vacancy was also searched without the limit on moves, which gained 0.1 eV at most. Molecules' shapes and spins were searched with the learned potential OrbMol-v2. DFT relaxed the lowest one or few of each, and its own lowest is given. A lower form may exist.", "crystal": "The bulk crystal is LaF₃ in the space group P-3c1, relaxed in r²SCAN+rVV10, with a 4×4×3 mesh of k-points."}, "known_errors": ["This sort missed our check against the temperatures at which chlorosilanes and TiCl₄ begin to etch fluoride powders, which tests only an order. Over 17 cases, the energy of an atom's whole removal from one flat face in r²SCAN+rVV10 put 28 of 38 like pairs (74%) in the measured order, where the mark was 75% and chance gives 50%. Those cases rest on seven slabs, and no other ligand or sort of surface was tested.", "A search with twice the effort and another seed led DFT to a form of one of the changed surfaces over 0.1 eV lower in 11 of 46 repeated cases (by up to 1.33 eV). Those repeats were made without any deeper search. On halides, slabs with 1.5 to 2.1 times the atoms changed 12 cases' energies by 0.076 eV on average (2.1% of their mean size), and by at most 0.22. VASP, on the same structures and where it found the same total moments, changed 26 cases' energies by 0.035 eV on average (1.3% of their mean size), and by at most 0.18. A finer k-mesh changed 24 cases' energies by 0.007 eV on average (0.2% of their mean size), and by at most 0.08.", "With two or more ligands on the atom, one search alone can miss a far lower form. ", "Molecules and crystals passed our check of the changes between like cases, against measured or tabulated enthalpies, which include the vibrations that these energies lack. r²SCAN+rVV10's mean errors, with their shares of the enthalpies' mean size, were 0.17 eV (5%) for 19 sublimations of halides, 0.10 eV (9%) for 13 gaseous dimers and adducts, 0.31 eV (33%) for 9 gas reactions that each exchange two to four F for Cl (half of it from InF₃ alone) and 0.33 eV (35%) for 4 reactions that form gaseous acetylacetonates. In the first two groups its values mostly lie above the enthalpies. On r²SCAN+rVV10's structures the four shares were 4, 8, 50 and 52% in HSE06-D3(BJ); 11, 10, 39 and 46% in rev-vdW-DF2; 43, 42, 41 and 53% in RPBE; 4, 5, 35 and 24% in ωB97M-V.", "Energies are electronic ones, extrapolated to no smearing, with no zero-point, thermal or entropy terms and no spin–orbit coupling. They hold for this slab and coverage, and the slab's size wasn't varied for this case.", "These are differences between minima. No barrier was calculated, nor any decomposition of the ligands, and each gas is the one written molecule, though some would condense or form larger ones."], "values": [{"quantity": "energy to take up the last ligand from its acid", "definition": "[the surface with 2 C₂H₅ on its La atom and 2 F fewer] + C₂H₆ → [the surface with 3 C₂H₅ on its La atom and 3 F fewer] + HF", "eV": {"r²SCAN+rVV10": 3.65, "HSE06-D3(BJ)": 3.44, "rev-vdW-DF2": 3.55, "RPBE": 3.94, "ωB97M-V": 3.62}, "agreement": "The 4 methods with dispersion agree on the sign, and span 0.21 eV, or 6% of r²SCAN+rVV10's value. RPBE, without dispersion, has the same sign as r²SCAN+rVV10."}, {"quantity": "energy for the atom to leave with its ligands", "definition": "[the surface with 3 C₂H₅ on its La atom and 3 F fewer] → [the surface without its La atom and 3 F] + La(C₂H₅)₃", "eV": {"r²SCAN+rVV10": 4.89, "HSE06-D3(BJ)": 4.68, "rev-vdW-DF2": 4.07, "RPBE": 0.86, "ωB97M-V": 5.23}, "agreement": "The 4 methods with dispersion agree on the sign, and span 1.16 eV, or 24% of r²SCAN+rVV10's value. RPBE, without dispersion, has the same sign as r²SCAN+rVV10."}, {"quantity": "energy for the atom to leave as its plain halide", "definition": "[the starting surface] → [the surface without its La atom and 3 F] + LaF₃", "eV": {"r²SCAN+rVV10": 6.3, "HSE06-D3(BJ)": 5.88, "rev-vdW-DF2": 5.32, "RPBE": 3.04, "ωB97M-V": 6.5}, "agreement": "The 4 methods with dispersion agree on the sign, and span 1.18 eV, or 19% of r²SCAN+rVV10's value. RPBE, without dispersion, has the same sign as r²SCAN+rVV10."}, {"quantity": "energy of the whole removal from this site", "definition": "[the starting surface] + 3 C₂H₆ → [the surface without its La atom and 3 F] + La(C₂H₅)₃ + 3 HF", "eV": {"r²SCAN+rVV10": 14.64, "HSE06-D3(BJ)": 13.91, "rev-vdW-DF2": 13.58, "RPBE": 11.51, "ωB97M-V": 14.86}, "agreement": "The 4 methods with dispersion agree on the sign, and span 1.28 eV, or 9% of r²SCAN+rVV10's value. RPBE, without dispersion, has the same sign as r²SCAN+rVV10."}, {"quantity": "energy of the whole removal from the bulk crystal", "definition": "[one La atom's share of the bulk crystal] + 3 C₂H₆ → La(C₂H₅)₃ + 3 HF", "eV": {"r²SCAN+rVV10": 12.91, "HSE06-D3(BJ)": 12.44, "rev-vdW-DF2": 12.19, "RPBE": 10.85, "ωB97M-V": 13.09}, "agreement": "The 4 methods with dispersion agree on the sign, and span 0.90 eV, or 7% of r²SCAN+rVV10's value. RPBE, without dispersion, has the same sign as r²SCAN+rVV10."}, {"quantity": "energy to take up the last ligand from another reagent", "definition": "[the surface with 2 C₂H₅ on its La atom and 2 F fewer] + Zn(C₂H₅)₂ → [the surface with 3 C₂H₅ on its La atom and 3 F fewer] + ZnF(C₂H₅)", "eV": {"r²SCAN+rVV10": 2.33, "HSE06-D3(BJ)": 2.22, "rev-vdW-DF2": 2.28, "RPBE": 2.66, "ωB97M-V": 2.36}, "agreement": "The 4 methods with dispersion agree on the sign, and span 0.14 eV, or 6% of r²SCAN+rVV10's value. RPBE, without dispersion, has the same sign as r²SCAN+rVV10."}, {"quantity": "energy of the whole removal from this site by that reagent", "definition": "[the starting surface] + 3 Zn(C₂H₅)₂ → [the surface without its La atom and 3 F] + La(C₂H₅)₃ + 3 ZnF(C₂H₅)", "eV": {"r²SCAN+rVV10": 10.69, "HSE06-D3(BJ)": 10.26, "rev-vdW-DF2": 9.78, "RPBE": 7.67, "ωB97M-V": 11.08}, "agreement": "The 4 methods with dispersion agree on the sign, and span 1.30 eV, or 12% of r²SCAN+rVV10's value. RPBE, without dispersion, has the same sign as r²SCAN+rVV10."}], "notes": ["In the search for the surface with 2 C₂H₅ on its La atom and 2 F fewer, the learned potential met a form 0.12 eV below its own lowest, in which a ligand was no longer bonded to the reacting atom, and which DFT didn't calculate. That form was passed over, so the state may be metastable.", "In the search for the surface with 3 C₂H₅ on its La atom and 3 F fewer, the learned potential met a form 1.45 eV below the given one, in which a ligand broke up or bonded to another atom than a metal's, and which DFT didn't calculate. That potential is unreliable where electrons pass to such a metal: it put a hydride on ZrF₄ 2.2 eV lower with its H moved to an F, which in r²SCAN+rVV10 is 2.7 eV higher.", "With 3 C₂H₅, a ligand is mainly bonded to a neighbouring La atom."], "states": {"about": "All of these are r²SCAN+rVV10's, unless a key names another method. An atom's number is its place in the cell, and a bonded neighbour is any atom within about 1.3 times the sum of the covalent radii. A slab's gap and edges are those of the whole thin slab at its k-points, surface states and underside included, so they aren't the material's own. Where a molecule has no bound empty level, its LUMO is a state of its box. The dipole is the whole cell's, and is positive where its positive end is on top. Numbers differ from state to state. Positions are those of the reacting atom, its ligands and their bonded neighbours, or of the atoms around a vacancy, with the vacuum along +z.", "each": [{"state": "the starting surface", "formula": "La₂₇F₈₁", "bonded_neighbours_Å": {"La27": "9 F at 2.37 to 2.97"}, "bonds_that_tie_it_to_the_surface_Å": {"La27": [2.37, 2.41, 2.42, 2.43, 2.48, 2.49, 2.51, 2.59, 2.97]}, "bader_charges_e": {"La27": 2.39}, "gap_eV": {"r²SCAN+rVV10": 6.93, "HSE06-D3(BJ)": 9.03}, "band_edges_from_the_vacuum_eV": {"r²SCAN+rVV10": {"highest_filled": -8.97, "lowest_empty": -2.04}, "HSE06-D3(BJ)": {"highest_filled": -10.04, "lowest_empty": -1.01}}, "dipole_e_Å": 0.01, "positions_Å": "La27 4.07 2.27 14.47; F65 6.55 1.16 13.26; F75 4.26 2.13 12.07; F83 3.93 4.47 13.26; F84 1.91 1.52 13.26; F85 4.13 0.00 13.67; F86 2.06 3.58 15.10; F87 6.19 3.58 14.66; F98 5.65 0.96 15.67; F99 2.54 0.83 15.67"}, {"state": "the surface with 2 C₂H₅ on its La atom and 2 F fewer", "formula": "La₂₇C₄H₁₀F₇₉", "other_starts_relaxed_by_dft_lie_higher_by_eV": [0.01, 0.01, 0.09], "bonded_neighbours_Å": {"La27": "F85 2.35, F75 2.41, F86 2.47, F87 2.48, F83 2.51, F84 2.60, F65 2.80, H116 2.65, C114 2.87, C107 2.98"}, "bonds_that_tie_it_to_the_surface_Å": {"La27": [2.35, 2.41, 2.47, 2.48, 2.51, 2.6, 2.8]}, "ligands'_bonds_to_metal_atoms_Å": ["C₂H₅: C107–La14 2.73, C107–La27 2.98, C108–La14 2.88", "C₂H₅: C114–La7 2.82, C114–La27 2.87, C115–La7 3.02"], "rise_from_its_starting_place_Å": 0.01, "bader_charges_e": {"La27": 2.3, "C107": -0.4, "C114": -0.39, "sum over the ligands": -1.26}, "gap_eV": {"r²SCAN+rVV10": 3.56, "HSE06-D3(BJ)": 5.09}, "dipole_e_Å": 0.13}, {"state": "the surface with 3 C₂H₅ on its La atom and 3 F fewer", "formula": "La₂₇C₆H₁₅F₇₈", "other_starts_relaxed_by_dft_lie_higher_by_eV": [0.84, 0.84, 0.84, 0.84], "bonded_neighbours_Å": {"La27": "F84 2.36, F74 2.41, F85 2.45, F83 2.46, F82 2.52, F96 2.79, H123 2.62, H109 2.63, C106 2.81, C113 3.09, C120 3.13"}, "bonds_that_tie_it_to_the_surface_Å": {"La27": [2.36, 2.41, 2.45, 2.46, 2.52, 2.79]}, "ligands'_bonds_to_metal_atoms_Å": ["C₂H₅: C106–La7 2.86, C106–La27 2.81, C107–La7 2.96", "C₂H₅: C113–La14 2.60, C113–La27 3.09", "C₂H₅: C120–La5 2.79, C120–La15 3.02, C120–La27 3.13, C121–La5 2.86"], "rise_from_its_starting_place_Å": 0.03, "bader_charges_e": {"La27": 2.26, "C106": -0.4, "C113": -0.46, "C120": -0.43, "sum over the ligands": -1.9}, "gap_eV": {"r²SCAN+rVV10": 3.35, "HSE06-D3(BJ)": 4.83}, "band_edges_from_the_vacuum_eV": {"r²SCAN+rVV10": {"highest_filled": -5.2, "lowest_empty": -1.85}, "HSE06-D3(BJ)": {"highest_filled": -5.72, "lowest_empty": -0.9}}, "dipole_e_Å": 0.22, "positions_Å": "La5 2.21 5.90 14.50; La7 6.24 -1.16 14.53; La14 2.15 -1.22 14.50; La15 -0.09 2.52 14.47; La27 4.17 2.19 14.50; F74 4.27 2.07 12.10; F82 3.83 4.39 13.32; F83 2.02 1.61 13.47; F84 4.17 -0.08 13.86; F85 6.20 3.57 14.59; F96 6.48 1.14 13.35; C106 5.88 0.99 16.39; C107 6.20 -0.19 17.32; H108 6.72 1.70 16.47; H109 5.06 1.53 16.89; H110 7.12 -0.71 17.04; H111 5.39 -0.93 17.35; H112 6.38 0.11 18.36; C113 2.60 0.40 16.47; C114 1.30 0.00 17.18; H115 2.94 1.33 16.95; H116 3.37 -0.33 16.76; H117 0.52 0.77 17.09; H118 1.43 -0.18 18.25; H119 0.83 -0.92 16.80; C120 2.06 3.71 16.23; C121 1.79 4.92 17.16; H122 1.39 2.91 16.59; H123 3.05 3.35 16.57; H124 0.87 5.46 16.89; H125 2.63 5.62 17.18; H126 1.64 4.63 18.20"}, {"state": "C₂H₆", "formula": "C₂H₆", "bonded_neighbours_Å": {"H1": "C2 1.09"}, "bader_charges_e": {"H1": -0.02, "C2": 0.06}}, {"state": "HF", "formula": "HF", "bonded_neighbours_Å": {"H1": "F2 0.92"}, "bader_charges_e": {"H1": 0.72, "F2": -0.72}}, {"state": "the surface without its La atom and 3 F", "formula": "La₂₆F₇₈", "other_starts_relaxed_by_dft_lie_higher_by_eV": [0.05, 0.15], "bonded_neighbours_Å": {"F82": "La15 2.37, La26 2.47, La14 2.67", "F73": "La25 2.37, La26 2.58, La24 2.66", "F81": "La5 2.45, La24 2.46, La22 2.61", "F94": "La7 2.43, La19 2.55, La25 2.61", "F84": "La19 2.33, La22 2.37", "F83": "La7 2.31, La14 2.42", "F95": "La14 2.32, La15 2.37", "La15": "8 F at 2.37 to 2.96"}, "gap_eV": {"r²SCAN+rVV10": 6.39, "HSE06-D3(BJ)": 8.53}, "dipole_e_Å": 0.2, "positions_Å": "La15 0.14 2.26 14.46; F73 4.30 2.24 11.92; F81 4.04 4.77 13.41; F82 2.01 1.29 13.35; F83 4.10 -0.75 15.29; F84 -5.83 3.83 15.07; F94 6.53 1.07 13.49; F95 1.17 0.60 15.81"}, {"state": "La(C₂H₅)₃", "formula": "LaC₆H₁₅", "other_starts_relaxed_by_dft_lie_higher_by_eV": [0.07], "bonded_neighbours_Å": {"La1": "H20 2.44, H13 2.44, H6 2.45, C2 2.47, C16 2.47, C9 2.47, C17 2.90, C3 2.90, C10 2.90"}, "bader_charges_e": {"La1": 1.77, "C2": -0.38, "C9": -0.38, "C16": -0.38}, "homo_lumo_gap_eV": {"r²SCAN+rVV10": 3.44, "HSE06-D3(BJ)": 3.98}, "positions_Å": "La1 10.07 9.02 8.94; C2 8.18 7.47 8.52; C3 7.29 8.32 9.39; H4 7.81 7.38 7.50; H5 8.34 6.47 8.93; H6 7.83 9.16 9.93; H7 6.52 8.85 8.83; H8 6.80 7.80 10.21; C9 10.61 10.76 7.27; C10 9.89 11.79 8.11; H11 10.17 10.64 6.28; H12 11.68 10.98 7.15; H13 9.45 11.38 9.07; H14 9.02 12.23 7.62; H15 10.52 12.60 8.46; C16 11.82 8.32 10.54; C17 11.20 9.19 11.60; H18 11.83 7.26 10.81; H19 12.84 8.63 10.29; H20 10.26 9.75 11.26; H21 11.84 10.00 11.95; H22 10.84 8.65 12.47"}, {"state": "LaF₃", "formula": "LaF₃", "bonded_neighbours_Å": {"La1": "F2 2.10, F3 2.10, F4 2.10"}, "bader_charges_e": {"La1": 2.24, "F4": -0.75}}, {"state": "Zn(C₂H₅)₂", "formula": "ZnC₄H₁₀", "bonded_neighbours_Å": {"Zn1": "C2 1.93, C9 1.93"}, "bader_charges_e": {"Zn1": 0.78, "C9": -0.31}}, {"state": "ZnF(C₂H₅)", "formula": "ZnC₂H₅F", "bonded_neighbours_Å": {"Zn1": "F2 1.74, C3 1.90"}, "bader_charges_e": {"Zn1": 0.99, "F2": -0.72, "C3": -0.27}}]}, "run_times": ["r²SCAN+rVV10 relaxation in our DFT code, with the learned potential PET-MAD choosing the steps, 16 runs (104 to 126 atoms): 36 to 286 s each on 16 vCPUs (AMD EPYC, AMD EPYC 9755, Intel Xeon).", "r²SCAN+rVV10 single point in our DFT code, with a search for lower electronic states, 16 runs (104 to 126 atoms): 54 to 318 s each on 16 vCPUs (AMD EPYC, AMD EPYC 9755, Intel Xeon).", "search for low forms with the learned potential PET-MAD and D3(BJ), 9 runs (104 to 126 atoms): 1,360 to 3,701 s each on 16 vCPUs (AMD EPYC, Intel Xeon).", "search for low forms with the learned potential PET-MAD and D3(BJ) (108 atoms): 1,878 s on 32 vCPUs (AMD EPYC).", "rev-vdW-DF2 single point in our DFT code, with a search for lower electronic states, 5 runs (104 to 126 atoms): 42 to 159 s each on 16 vCPUs (AMD EPYC, Intel Xeon, Intel Xeon Platinum 8488C).", "RPBE single point in our DFT code, with a search for lower electronic states, 5 runs (104 to 126 atoms): 34 to 113 s each on 16 vCPUs (AMD EPYC, Intel Xeon).", "HSE06-D3(BJ) single point in our DFT code, with a search for lower electronic states, 3 runs (104 to 126 atoms): 15 to 19 s each on one H100.", "ωB97M-V single point in our DFT code, with a search for lower electronic states, 3 runs (104 to 108 atoms): 33 to 36 s each on one H200.", "HSE06-D3(BJ) single point in our DFT code, with a search for lower electronic states (120 atoms): 395 s on 16 vCPUs (AMD EPYC).", "ωB97M-V single point in our DFT code, with a search for lower electronic states (120 atoms): 1,053 s on 16 vCPUs (AMD EPYC).", "ωB97M-V single point in our DFT code, with a search for lower electronic states (126 atoms): 37 s on one H100.", "search for a molecule's low forms with the learned potential OrbMol-v2, 6 runs (2 to 22 atoms): 11 to 138 s each on 8 vCPUs (AMD EPYC, Intel Xeon).", "r²SCAN+rVV10 relaxation of a molecule in our DFT code, with the learned potential OrbMol-v2 choosing the steps, 7 runs (2 to 22 atoms): 12 to 177 s each on 16 vCPUs (AMD EPYC, Intel Xeon).", "r²SCAN+rVV10 single point of a molecule in our DFT code, with a search for lower electronic states, 5 runs (2 to 15 atoms): 30 to 51 s each on 8 vCPUs (AMD EPYC).", "rev-vdW-DF2 single point of a molecule in our DFT code, with a search for lower electronic states, 5 runs (2 to 15 atoms): 18 to 36 s each on 8 vCPUs (AMD EPYC).", "RPBE single point of a molecule in our DFT code, with a search for lower electronic states, 5 runs (2 to 15 atoms): 9 to 18 s each on 8 vCPUs (AMD EPYC).", "HSE06-D3(BJ) single point of a molecule in our DFT code, with a search for lower electronic states, 3 runs (2 to 8 atoms): 19 to 27 s each on 8 vCPUs (AMD EPYC).", "ωB97M-V single point of a molecule in our DFT code, with a search for lower electronic states, 3 runs (2 to 8 atoms): 65 to 84 s each on 8 vCPUs (AMD EPYC).", "r²SCAN+rVV10 single point of a molecule in our DFT code, with a search for lower electronic states, 2 runs (22 atoms): 79 to 80 s each on 16 vCPUs (Intel Xeon).", "rev-vdW-DF2 single point of a molecule in our DFT code, with a search for lower electronic states (22 atoms): 76 s on 16 vCPUs (Intel Xeon).", "RPBE single point of a molecule in our DFT code, with a search for lower electronic states (22 atoms): 22 s on 16 vCPUs (AMD EPYC).", "HSE06-D3(BJ) single point of a molecule in our DFT code, with a search for lower electronic states (22 atoms): 74 s on 16 vCPUs (Intel Xeon).", "ωB97M-V single point of a molecule in our DFT code, with a search for lower electronic states (22 atoms): 316 s on 16 vCPUs (AMD EPYC).", "HSE06-D3(BJ) single point in our DFT code, with a search for lower electronic states (104 atoms): 16 s on one H200.", "HSE06-D3(BJ) single point of a molecule in our DFT code, with a search for lower electronic states, 2 runs (9 to 15 atoms): 10 to 13 s each on one H200.", "ωB97M-V single point of a molecule in our DFT code, with a search for lower electronic states, 2 runs (9 to 15 atoms): 15 to 20 s each on one H200.", "r²SCAN+rVV10 single point of the bulk crystal in our DFT code, with a search for lower electronic states (24 atoms): 11 s on 16 vCPUs (AMD EPYC).", "rev-vdW-DF2 single point of the bulk crystal in our DFT code, with a search for lower electronic states (24 atoms): 9 s on 16 vCPUs (AMD EPYC).", "RPBE single point of the bulk crystal in our DFT code, with a search for lower electronic states (24 atoms): 9 s on 16 vCPUs (AMD EPYC).", "HSE06-D3(BJ) single point of the bulk crystal in our DFT code, with a search for lower electronic states (24 atoms): 364 s on 16 vCPUs (AMD EPYC).", "ωB97M-V single point of the bulk crystal in our DFT code, with a search for lower electronic states (24 atoms): 36 s on one H200."]}